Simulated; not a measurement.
{"formula": "CaGaF6", "space_group": "Fm-3m", "property": "plasma frequency and Fermi velocity", "method": {"name": "r²SCAN", "program": "The DFT code and BoltzTraP2 26.3.1", "known_error": "In our tests on 28 metals, its plasma frequencies missed the measured ones by 13% in the median and were mostly too high, most of all in the magnets Fe and FeSn, at 1.7 and 2.6 times the measured."}, "notes": ["BoltzTraP2 interpolated the bands from 328 irreducible k-points. The sums over the Fermi surface are at 300 K, without spin–orbit coupling. The plasma frequency is Drude's, unscreened. All electrons are taken to have one mean free path λ, which isn't calculated. Correlations that make electrons heavier are left out.", "These are the figures of the magnetic order that is given, and can change much with that order.", "The remaining notes are on the crystal's structure and ground state.", "r²SCAN can give a metal moments that are too large, or that the real one lacks, and can choose the wrong order."], "caution": "The crystal's structure or ground state is in some doubt; see the notes after the results.", "structure": {"cell": {"a": 8.245}, "sites": [["Ca", "4a", 0, 0, 0], ["Ga", "4b", 0.5, 0.5, 0.5], ["F", "24e", 0.2722, 0, 0]], "relaxed_in": "r²SCAN", "starting_structure": "a calculated one from the Alexandria database"}, "values": {"plasma_frequency_eV": 1.09, "rms_fermi_velocity_1e5_m_per_s": 0.82, "resistivity_times_mean_free_path_1e-16_ohm_m2": 36.3, "spin_polarisation_of_current_percent": -100}, "ground_state": {"method": "r²SCAN", "program": "dft", "energy_above_hull_meV_per_atom": 155, "magnetic_order": "ferromagnetic", "kind_of_order_is_decided_in_this_method": false}, "notes_on_the_results": {"notes": ["The mean plasma frequency is 0.00 eV for the majority spin and 1.09 eV for the minority spin, which add in squares. In these sums the two spins have 0.00 and 1.18 states per eV and atom. With one relaxation time, the current's spin polarisation is 100%, in favour of the minority spin.", "The remaining notes are on the crystal's structure and ground state.", "The magnetic order is undecided, since the lowest states are too close to rank with confidence.", "The crystal's carriers and moments are those of holes in its anions' p bands. A functional without exact exchange spreads such holes too far, and so can a hybrid on the same symmetric structure. A real crystal would probably trap them, on single anions or in bonds between two, and not be a magnetic metal."]}, "run_times": {"this_property": ["r²SCAN single point with band energies (8 atoms, 864 k-points, bands at 29 k-points, spin-polarised): 16 s on 4 vCPUs (AMD EPYC).", "r²SCAN single point with band energies, 6 runs (8 atoms, 864 k-points, spin-polarised): from 9 s (bands at 56 k-points) to 19 s (bands at 320 k-points) on 16 vCPUs (AMD EPYC), summing to 94 s.", "BoltzTraP2, band interpolation and Boltzmann transport, 4 runs (8 atoms, 12 bands): from 4 s (56 irreducible k-points) to 7 s (328 irreducible k-points) on 4 vCPUs (AMD EPYC), summing to 23 s.", "Together these used 28 vCPU-minutes."]}}